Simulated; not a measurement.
{"material": "amorphous Al₀.₇Ta₀.₃O₁.₃₁N₀.₃₃ on GaN", "family": "amorphous insulators on GaN and silicon carbide", "design": {"channel": "GaN", "host": "Al", "guest": "Ta", "share": 0.3, "nitrogen": 0.2}, "what": "one periodic stack of amorphous Al₀.₇Ta₀.₃O₁.₃₁N₀.₃₃ and GaN(0001), with two interfaces", "formula": "Al33Ga120Ta14H18N137O68", "method": "Quenched from the melt with the learned potential PET-MAD, and partly relaxed in r²SCAN with the channel's inner planes held. The barriers use this stack's line-up, HSE06 edges for the channel, and dielectric-dependent PBE0 edges for the vibrating glass. The channel is two mirrored halves, whose backs are capped with hydrogen and face each other across a gap.", "check_against_measurements": {"summary": "Barriers for holes were compared with 18 photoemission values from three groups, mostly of simple oxides on GaN. A change of insulator within one group's values was 0.63 eV off, against 1.03 eV for predicting no change, but among the metal oxides alone it was hardly better than predicting no change. Barriers for electrons failed the same check (1.6 eV off, no better than no change), and oxynitrides, the interface's own dipole and the other properties are unchecked.", "properties": {"barrier for holes": {"bar": "missed, with an error in a change of 0.63 eV, where 0.5 was allowed and predicting no change gives 1.03", "least_change_taken_as_resolved": "0.65 eV"}}, "failed": {"barrier for electrons": "an error in a change of 1.63 eV, against a bar of 0.50 and 1.60 for predicting no change"}}, "known_limit": "Against 12 measured cases on GaN and SiC, ten of this method's conduction edges were within about 0.8 eV, as often high as low. MgO's was about 3 eV too low, and that of an oxide of Al and Ti 1.5 eV too high. So a change in the barrier for electrons between insulators was no better than predicting none.", "caveats": ["By our own rule, a cell is partly crystallised if its cations' strongest Bragg peak is over half a perfect crystal's. Glassy ones have 0.15 to 0.4 of it, and some lie between.", "The hybrid's gaps of these glasses can miss those of real films by about 2 eV either way. Silica's is 9.9 eV against a measured 8.9 (Afanas'ev and Stesmans, 2000), and MgO's barriers on GaN are 2.3 eV for holes and 0.1 for electrons, against a measured 1.2 and 2.8 (Supardan and colleagues, 2019)."], "against_photoemission": "This very pair wasn't compared. In the check's Al₂O₃ on GaN, the insulator's conduction edge over the channel's valence edge is 0.13 eV above the median of 3 series of measurements (whose values span 0.8 eV), and the barrier for holes is within 0.1 eV of the median of 2 series of measurements (whose values span 0.8 eV). Nitrogen moves the valence edge, and this design may miss by another amount.", "quench_ps": 14.1, "partly_crystallised": false, "strongest_bragg_peak_of_the_cations": 0.199, "barriers_ev": {"electrons": 1.759, "holes": 0.516}, "r2scan_gap_at_one_k_point_ev": 1.61, "largest_force_left_ev_angstrom": 0.077, "structure_from_learned_potential": {"lattice_angstrom": [[9.567, 5.524, 0.0], [-9.567, 5.524, 0.0], [0.0, 0.0, 45.787]], "sites_fractional": [["Ga", 0.9983, 0.5068, 0.6108], ["Ga", 0.163, 0.8355, 0.6105], ["Ga", 0.9992, 0.006, 0.6132], ["Ga", 0.1657, 0.3399, 0.6123], ["Ga", 0.3291, 0.6669, 0.6117], ["Ga", 0.3336, 0.1696, 0.6108], ["Ga", 0.5027, 0.5006, 0.6111], ["Ga", 0.6631, 0.8339, 0.6142], ["Ga", 0.4929, 0.9992, 0.6121], ["Ga", 0.6662, 0.3323, 0.6159], ["Ga", 0.8286, 0.6683, 0.6106], ["Ga", 0.8268, 0.166, 0.614], ["N", 0.1667, 0.6709, 0.5971], ["N", 0.3291, 0.0013, 0.5975], ["N", 0.1674, 0.1731, 0.5989], ["N", 0.3345, 0.502, 0.5991], ["N", 0.4969, 0.834, 0.5987], ["N", 0.5023, 0.3338, 0.5983], ["N", 0.6641, 0.67, 0.5978], ["N", 0.8294, 0.0005, 0.5995], ["N", 0.6617, 0.1654, 0.5994], ["N", 0.828, 0.4987, 0.5987], ["N", 0.9969, 0.8384, 0.5982], ["N", 0.9963, 0.3359, 0.599], ["Ga", 0.167, 0.6673, 0.5551], ["Ga", 0.3332, 0.0001, 0.5553], ["Ga", 0.1667, 0.1673, 0.556], ["Ga", 0.3336, 0.5001, 0.5559], ["Ga", 0.5002, 0.8336, 0.5562], ["Ga", 0.5013, 0.3334, 0.556], ["Ga", 0.6664, 0.6677, 0.5556], ["Ga", 0.8324, 0.9998, 0.5567], ["Ga", 0.6663, 0.167, 0.5566], ["Ga", 0.8318, 0.4989, 0.5561], ["Ga", 0.9996, 0.8345, 0.5557], ["Ga", 0.9991, 0.3331, 0.5562], ["N", 0.0, 0.5, 0.5421], ["N", 0.1667, 0.8333, 0.5421], ["N", 0.0, 0.0, 0.5421], ["N", 0.1667, 0.3333, 0.5421], ["N", 0.3333, 0.6667, 0.5421], ["N", 0.3333, 0.1667, 0.5421], ["N", 0.5, 0.5, 0.5421], ["N", 0.6667, 0.8333, 0.5421], ["N", 0.5, 0.0, 0.5421], ["N", 0.6667, 0.3333, 0.5421], ["N", 0.8333, 0.6667, 0.5421], ["N", 0.8333, 0.1667, 0.5421], ["Ga", 0.0, 0.5, 0.4993], ["Ga", 0.1667, 0.8333, 0.4993], ["Ga", 0.0, 0.0, 0.4993], ["Ga", 0.1667, 0.3333, 0.4993], ["Ga", 0.3333, 0.6667, 0.4993], ["Ga", 0.3333, 0.1667, 0.4993], ["Ga", 0.5, 0.5, 0.4993], ["Ga", 0.6667, 0.8333, 0.4993], ["Ga", 0.5, 0.0, 0.4993], ["Ga", 0.6667, 0.3333, 0.4993], ["Ga", 0.8333, 0.6667, 0.4993], ["Ga", 0.8333, 0.1667, 0.4993], ["N", 0.1667, 0.6667, 0.4854], ["N", 0.3333, 1.0, 0.4854], ["N", 0.1667, 0.1667, 0.4854], ["N", 0.3333, 0.5, 0.4854], ["N", 0.5, 0.8333, 0.4854], ["N", 0.5, 0.3333, 0.4854], ["N", 0.6667, 0.6667, 0.4854], ["N", 0.8333, 1.0, 0.4854], ["N", 0.6667, 0.1667, 0.4854], ["N", 0.8333, 0.5, 0.4854], ["N", 0.0, 0.8333, 0.4854], ["N", 1.0, 0.3333, 0.4854], ["Ga", 0.1667, 0.6667, 0.4426], ["Ga", 0.3333, 1.0, 0.4426], ["Ga", 0.1667, 0.1667, 0.4426], ["Ga", 0.3333, 0.5, 0.4426], ["Ga", 0.5, 0.8333, 0.4426], ["Ga", 0.5, 0.3333, 0.4426], ["Ga", 0.6667, 0.6667, 0.4426], ["Ga", 0.8333, 1.0, 0.4426], ["Ga", 0.6667, 0.1667, 0.4426], ["Ga", 0.8333, 0.5, 0.4426], ["Ga", 0.0, 0.8333, 0.4426], ["Ga", 1.0, 0.3333, 0.4426], ["N", 0.0, 0.5, 0.4286], ["N", 0.1667, 0.8333, 0.4286], ["N", 0.0, 0.0, 0.4286], ["N", 0.1667, 0.3333, 0.4286], ["N", 0.3333, 0.6667, 0.4286], ["N", 0.3333, 0.1667, 0.4286], ["N", 0.5, 0.5, 0.4286], ["N", 0.6667, 0.8333, 0.4286], ["N", 0.5, 0.0, 0.4286], ["N", 0.6667, 0.3333, 0.4286], ["N", 0.8333, 0.6667, 0.4286], ["N", 0.8333, 0.1667, 0.4286], ["Ga", 0.0, 0.5, 0.3859], ["Ga", 0.1667, 0.8333, 0.3859], ["Ga", 0.0, 0.0, 0.3859], ["Ga", 0.1667, 0.3333, 0.3859], ["Ga", 0.3333, 0.6667, 0.3859], ["Ga", 0.3333, 0.1667, 0.3859], ["Ga", 0.5, 0.5, 0.3859], ["Ga", 0.6667, 0.8333, 0.3859], ["Ga", 0.5, 0.0, 0.3859], ["Ga", 0.6667, 0.3333, 0.3859], ["Ga", 0.8333, 0.6667, 0.3859], ["Ga", 0.8333, 0.1667, 0.3859], ["N", 0.1667, 0.6667, 0.3719], ["N", 0.3333, 1.0, 0.3719], ["N", 0.1667, 0.1667, 0.3719], ["N", 0.3333, 0.5, 0.3719], ["N", 0.5, 0.8333, 0.3719], ["N", 0.5, 0.3333, 0.3719], ["N", 0.6667, 0.6667, 0.3719], ["N", 0.8333, 1.0, 0.3719], ["N", 0.6667, 0.1667, 0.3719], ["N", 0.8333, 0.5, 0.3719], ["N", 0.0, 0.8333, 0.3719], ["N", 1.0, 0.3333, 0.3719], ["H", 0.3333, 1.0, 0.3496], ["H", 0.1667, 0.1667, 0.3496], ["H", 0.3333, 0.5, 0.3496], ["H", 0.5, 0.8333, 0.3496], ["H", 0.6667, 0.6667, 0.3496], ["H", 0.6667, 0.1667, 0.3496], ["H", 0.8333, 0.5, 0.3496], ["H", 0.0, 0.8333, 0.3496], ["H", 1.0, 0.3333, 0.3496], ["Ga", 0.0092, 0.5016, 0.0013], ["Ga", 0.1655, 0.8312, 0.002], ["Ga", 0.0026, 0.0044, 0.0], ["Ga", 0.1702, 0.3303, 0.9995], ["Ga", 0.3389, 0.6678, 0.9994], ["Ga", 0.3386, 0.1702, 0.0004], ["Ga", 0.5019, 0.503, 0.9983], ["Ga", 0.669, 0.8369, 0.0019], ["Ga", 0.4994, 0.0019, 0.9987], ["Ga", 0.676, 0.34, 0.998], ["Ga", 0.8361, 0.6684, 0.9995], ["Ga", 0.8342, 0.1685, 0.0037], ["N", 0.1723, 0.6672, 0.015], ["N", 0.333, 0.9997, 0.0144], ["N", 0.1706, 0.1673, 0.0148], ["N", 0.3367, 0.5004, 0.0137], ["N", 0.5025, 0.8372, 0.0139], ["N", 0.5092, 0.3407, 0.013], ["N", 0.6694, 0.6688, 0.0134], ["N", 0.8344, 0.0007, 0.0151], ["N", 0.6649, 0.1688, 0.014], ["N", 0.8408, 0.5035, 0.0135], ["N", 0.9999, 0.8354, 0.0138], ["N", 0.0047, 0.3328, 0.0152], ["Ga", 0.1677, 0.6665, 0.0571], ["Ga", 0.3336, 0.0002, 0.0567], ["Ga", 0.1673, 0.167, 0.0568], ["Ga", 0.3339, 0.5, 0.0563], ["Ga", 0.4997, 0.834, 0.0566], ["Ga", 0.5016, 0.3348, 0.056], ["Ga", 0.6668, 0.6663, 0.0564], ["Ga", 0.8338, 0.9998, 0.0574], ["Ga", 0.6653, 0.1669, 0.0566], ["Ga", 0.8339, 0.5, 0.0564], ["Ga", 0.9998, 0.8337, 0.0566], ["Ga", 0.0016, 0.3337, 0.0573], ["N", 0.0, 0.5, 0.0707], ["N", 0.1667, 0.8333, 0.0707], ["N", 0.0, 0.0, 0.0707], ["N", 0.1667, 0.3333, 0.0707], ["N", 0.3333, 0.6667, 0.0707], ["N", 0.3333, 0.1667, 0.0707], ["N", 0.5, 0.5, 0.0707], ["N", 0.6667, 0.8333, 0.0707], ["N", 0.5, 0.0, 0.0707], ["N", 0.6667, 0.3333, 0.0707], ["N", 0.8333, 0.6667, 0.0707], ["N", 0.8333, 0.1667, 0.0707], ["Ga", 0.0, 0.5, 0.1134], ["Ga", 0.1667, 0.8333, 0.1134], ["Ga", 0.0, 0.0, 0.1134], ["Ga", 0.1667, 0.3333, 0.1134], ["Ga", 0.3333, 0.6667, 0.1134], ["Ga", 0.3333, 0.1667, 0.1134], ["Ga", 0.5, 0.5, 0.1134], ["Ga", 0.6667, 0.8333, 0.1134], ["Ga", 0.5, 0.0, 0.1134], ["Ga", 0.6667, 0.3333, 0.1134], ["Ga", 0.8333, 0.6667, 0.1134], ["Ga", 0.8333, 0.1667, 0.1134], ["N", 0.1667, 0.6667, 0.1274], ["N", 0.3333, 1.0, 0.1274], ["N", 0.1667, 0.1667, 0.1274], ["N", 0.3333, 0.5, 0.1274], ["N", 0.5, 0.8333, 0.1274], ["N", 0.5, 0.3333, 0.1274], ["N", 0.6667, 0.6667, 0.1274], ["N", 0.8333, 1.0, 0.1274], ["N", 0.6667, 0.1667, 0.1274], ["N", 0.8333, 0.5, 0.1274], ["N", 0.0, 0.8333, 0.1274], ["N", 1.0, 0.3333, 0.1274], ["Ga", 0.1667, 0.6667, 0.1702], ["Ga", 0.3333, 1.0, 0.1702], ["Ga", 0.1667, 0.1667, 0.1702], ["Ga", 0.3333, 0.5, 0.1702], ["Ga", 0.5, 0.8333, 0.1702], ["Ga", 0.5, 0.3333, 0.1702], ["Ga", 0.6667, 0.6667, 0.1702], ["Ga", 0.8333, 1.0, 0.1702], ["Ga", 0.6667, 0.1667, 0.1702], ["Ga", 0.8333, 0.5, 0.1702], ["Ga", 0.0, 0.8333, 0.1702], ["Ga", 1.0, 0.3333, 0.1702], ["N", 0.0, 0.5, 0.1841], ["N", 0.1667, 0.8333, 0.1841], ["N", 0.0, 0.0, 0.1841], ["N", 0.1667, 0.3333, 0.1841], ["N", 0.3333, 0.6667, 0.1841], ["N", 0.3333, 0.1667, 0.1841], ["N", 0.5, 0.5, 0.1841], ["N", 0.6667, 0.8333, 0.1841], ["N", 0.5, 0.0, 0.1841], ["N", 0.6667, 0.3333, 0.1841], ["N", 0.8333, 0.6667, 0.1841], ["N", 0.8333, 0.1667, 0.1841], ["Ga", 0.0, 0.5, 0.2269], ["Ga", 0.1667, 0.8333, 0.2269], ["Ga", 0.0, 0.0, 0.2269], ["Ga", 0.1667, 0.3333, 0.2269], ["Ga", 0.3333, 0.6667, 0.2269], ["Ga", 0.3333, 0.1667, 0.2269], ["Ga", 0.5, 0.5, 0.2269], ["Ga", 0.6667, 0.8333, 0.2269], ["Ga", 0.5, 0.0, 0.2269], ["Ga", 0.6667, 0.3333, 0.2269], ["Ga", 0.8333, 0.6667, 0.2269], ["Ga", 0.8333, 0.1667, 0.2269], ["N", 0.1667, 0.6667, 0.2409], ["N", 0.3333, 1.0, 0.2409], ["N", 0.1667, 0.1667, 0.2409], ["N", 0.3333, 0.5, 0.2409], ["N", 0.5, 0.8333, 0.2409], ["N", 0.5, 0.3333, 0.2409], ["N", 0.6667, 0.6667, 0.2409], ["N", 0.8333, 1.0, 0.2409], ["N", 0.6667, 0.1667, 0.2409], ["N", 0.8333, 0.5, 0.2409], ["N", 0.0, 0.8333, 0.2409], ["N", 1.0, 0.3333, 0.2409], ["H", 0.3333, 1.0, 0.2631], ["H", 0.1667, 0.1667, 0.2631], ["H", 0.3333, 0.5, 0.2631], ["H", 0.5, 0.8333, 0.2631], ["H", 0.6667, 0.6667, 0.2631], ["H", 0.6667, 0.1667, 0.2631], ["H", 0.8333, 0.5, 0.2631], ["H", 0.0, 0.8333, 0.2631], ["H", 1.0, 0.3333, 0.2631], ["Al", 0.4005, 0.5366, 0.7876], ["Ta", 0.9581, 0.863, 0.8351], ["Al", 0.4682, 0.081, 0.7747], ["N", 0.8473, 0.9031, 0.8046], ["N", 0.8313, 0.1757, 0.6554], ["O", 0.2864, 0.0057, 0.7028], ["O", 0.5825, 0.634, 0.8002], ["O", 0.3407, 0.255, 0.8594], ["O", 0.1148, 0.932, 0.9211], ["O", 0.1826, 0.5, 0.9077], ["N", 0.9114, 0.6193, 0.9088], ["N", 0.6227, 0.8021, 0.6548], ["N", 0.2176, 0.8081, 0.7487], ["Al", 0.3154, 0.8205, 0.9467], ["Al", 0.9918, 0.5083, 0.7206], ["Al", 0.7727, 0.9117, 0.881], ["Al", 0.3295, 0.4095, 0.8435], ["O", 0.799, 0.0322, 0.9098], ["O", 0.4632, 0.3409, 0.7036], ["O", 0.9558, 0.9975, 0.8662], ["Ta", 0.501, 0.9663, 0.8447], ["O", 0.9814, 0.3858, 0.6893], ["Al", 0.1338, 0.1615, 0.865], ["O", 0.3751, 0.667, 0.7666], ["Al", 0.1886, 0.4893, 0.9456], ["O", 0.729, 0.7836, 0.8524], ["O", 0.2322, 0.3803, 0.7299], ["O", 0.4402, 0.9536, 0.6516], ["Al", 0.6477, 0.58, 0.7707], ["O", 0.1037, 0.8504, 0.8656], ["N", 0.6142, 0.1867, 0.9016], ["O", 0.6982, 0.7434, 0.9059], ["N", 0.5993, 0.4386, 0.9046], ["O", 0.9815, 0.3756, 0.7494], ["Al", 0.8662, 0.3281, 0.9461], ["Al", 0.0919, 0.7258, 0.7795], ["Ta", 0.6413, 0.6599, 0.6757], ["O", 0.153, 0.3703, 0.6536], ["O", 0.4428, 0.7034, 0.904], ["O", 0.761, 0.9787, 0.7498], ["O", 0.5453, 0.8532, 0.8138], ["Al", 0.3082, 0.9932, 0.6669], ["N", 0.3429, 0.6707, 0.9574], ["O", 0.9125, 0.3083, 0.9111], ["O", 0.7945, 0.7292, 0.7575], ["O", 0.479, 0.4995, 0.7561], ["Al", 0.4008, 0.8176, 0.7894], ["O", 0.8434, 0.6637, 0.9588], ["O", 0.7817, 0.7197, 0.7031], ["O", 0.5347, 0.4842, 0.6509], ["O", 0.4874, 0.5985, 0.7], ["Al", 0.0418, 0.3945, 0.8798], ["Ta", 0.8939, 0.9411, 0.7644], ["O", 0.3846, 0.0205, 0.8657], ["N", 0.9965, 0.0301, 0.9594], ["O", 0.6754, 0.4124, 0.8534], ["N", 0.3127, 0.0978, 0.7671], ["O", 0.8346, 0.6778, 0.6507], ["O", 0.0184, 0.0638, 0.6519], ["O", 0.4491, 0.8359, 0.7031], ["O", 0.8668, 0.2809, 0.8605], ["O", 0.4188, 0.9766, 0.807], ["Ta", 0.6705, 0.5749, 0.874], ["O", 0.8661, 0.6668, 0.8505], ["O", 0.7971, 0.3958, 0.7193], ["N", 0.0598, 0.14, 0.7691], ["O", 0.6777, 0.8632, 0.9593], ["O", 0.1326, 0.0701, 0.8277], ["O", 0.1824, 0.5944, 0.7075], ["Ta", 0.5082, 0.1719, 0.9393], ["Al", 0.2138, 0.9687, 0.7365], ["Ta", 0.2155, 0.1634, 0.7915], ["O", 0.3309, 0.3522, 0.8034], ["O", 0.358, 0.1276, 0.9079], ["Al", 0.064, 0.2735, 0.7412], ["O", 0.524, 0.5518, 0.9578], ["Ta", 0.8006, 0.374, 0.767], ["O", 0.5019, 0.5295, 0.8573], ["O", 0.0233, 0.4701, 0.961], ["N", 0.6572, 0.3131, 0.6577], ["N", 0.468, 0.9976, 0.9568], ["O", 0.985, 0.6594, 0.7019], ["N", 0.6549, 0.1848, 0.7662], ["O", 0.9779, 0.1541, 0.7116], ["O", 0.033, 0.8126, 0.8027], ["O", 0.1481, 0.8512, 0.6514], ["O", 0.6654, 0.993, 0.8655], ["Al", 0.2757, 0.6718, 0.8902], ["O", 0.0264, 0.8995, 0.739], ["Al", 0.836, 0.025, 0.9467], ["Ta", 0.1719, 0.1217, 0.9379], ["O", 0.1443, 0.188, 0.9036], ["Al", 0.2405, 0.9447, 0.8921], ["Al", 0.4047, 0.4385, 0.7215], ["O", 0.3136, 0.5452, 0.8217], ["Al", 0.7673, 0.1639, 0.8907], ["N", 0.1005, 0.5749, 0.8636], ["Al", 0.0003, 0.6634, 0.8734], ["Al", 0.4967, 0.3184, 0.6688], ["Al", 0.0057, 0.7569, 0.9368], ["Al", 0.6513, 0.0475, 0.7423], ["O", 0.5989, 0.1778, 0.8407], ["O", 0.3132, 0.6599, 0.6529], ["O", 0.0298, 0.5658, 0.6498], ["O", 0.6622, 0.1117, 0.7068], ["Al", 0.1482, 0.5241, 0.67], ["O", 0.3603, 0.7747, 0.8558], ["O", 0.358, 0.1628, 0.651], ["Ta", 0.5473, 0.7016, 0.9352], ["N", 0.3499, 0.1861, 0.9596], ["Ta", 0.9979, 0.1982, 0.6724], ["Ta", 0.7642, 0.2725, 0.6851], ["Ta", 0.323, 0.7362, 0.7321], ["Al", 0.6657, 0.7951, 0.8178], ["Al", 0.7529, 0.512, 0.9316], ["O", 0.1865, 0.338, 0.9591], ["O", 0.8638, 0.3964, 0.8061], ["Al", 0.9924, 0.6956, 0.665], ["O", 0.1499, 0.7897, 0.9619], ["N", 0.7017, 0.3426, 0.9551], ["Al", 0.9044, 0.7158, 0.7289], ["O", 0.8287, 0.167, 0.9629], ["O", 0.2668, 0.8102, 0.9093], ["O", 0.4803, 0.9285, 0.7568], ["O", 0.6891, 0.4516, 0.7742], ["O", 0.148, 0.3289, 0.8577], ["Al", 0.4674, 0.8158, 0.6662], ["Ta", 0.5119, 0.242, 0.8748], ["Al", 0.7706, 0.3301, 0.8379], ["O", 0.9581, 0.6017, 0.7548], ["O", 0.2147, 0.7088, 0.8018], ["Al", 0.2236, 0.6302, 0.8337]]}, "structure_after_r2scan": {"lattice_angstrom": [[9.567, 5.524, 0.0], [-9.567, 5.524, 0.0], [0.0, 0.0, 45.787]], "sites_fractional": [["Ga", 0.998, 0.504, 0.6109], ["Ga", 0.1623, 0.8328, 0.6108], ["Ga", 0.9992, 0.0039, 0.6136], ["Ga", 0.1653, 0.3373, 0.6126], ["Ga", 0.3284, 0.6644, 0.6119], ["Ga", 0.333, 0.1666, 0.6112], ["Ga", 0.5019, 0.4972, 0.611], ["Ga", 0.6624, 0.8306, 0.6147], ["Ga", 0.4927, 0.9968, 0.6124], ["Ga", 0.6668, 0.3297, 0.6157], ["Ga", 0.8285, 0.6662, 0.611], ["Ga", 0.8276, 0.1636, 0.6141], ["N", 0.1662, 0.6688, 0.5972], ["N", 0.3287, 0.9987, 0.5977], ["N", 0.1673, 0.171, 0.5991], ["N", 0.334, 0.4997, 0.5991], ["N", 0.4966, 0.8317, 0.5989], ["N", 0.5018, 0.3306, 0.5983], ["N", 0.6636, 0.667, 0.598], ["N", 0.8294, 0.9977, 0.5997], ["N", 0.6619, 0.1626, 0.5995], ["N", 0.8283, 0.4971, 0.5987], ["N", 0.9969, 0.8367, 0.5984], ["N", 0.9966, 0.334, 0.599], ["Ga", 0.167, 0.6672, 0.5552], ["Ga", 0.3331, 0.9998, 0.5555], ["Ga", 0.1667, 0.1672, 0.5562], ["Ga", 0.3335, 0.4999, 0.5561], ["Ga", 0.5002, 0.8334, 0.5564], ["Ga", 0.5012, 0.3329, 0.556], ["Ga", 0.6664, 0.6675, 0.5558], ["Ga", 0.8324, 0.9994, 0.5569], ["Ga", 0.6663, 0.1666, 0.5567], ["Ga", 0.8318, 0.4988, 0.5561], ["Ga", 0.9995, 0.8343, 0.5559], ["Ga", 0.9991, 0.333, 0.5563], ["N", 0.0, 0.5, 0.5421], ["N", 0.1667, 0.8333, 0.5421], ["N", 0.0, 0.0, 0.5421], ["N", 0.1667, 0.3333, 0.5421], ["N", 0.3333, 0.6667, 0.5421], ["N", 0.3333, 0.1667, 0.5421], ["N", 0.5, 0.5, 0.5421], ["N", 0.6667, 0.8333, 0.5421], ["N", 0.5, 0.0, 0.5421], ["N", 0.6667, 0.3333, 0.5421], ["N", 0.8333, 0.6667, 0.5421], ["N", 0.8333, 0.1667, 0.5421], ["Ga", 0.0, 0.5, 0.4993], ["Ga", 0.1667, 0.8333, 0.4993], ["Ga", 0.0, 0.0, 0.4993], ["Ga", 0.1667, 0.3333, 0.4993], ["Ga", 0.3333, 0.6667, 0.4993], ["Ga", 0.3333, 0.1667, 0.4993], ["Ga", 0.5, 0.5, 0.4993], ["Ga", 0.6667, 0.8333, 0.4993], ["Ga", 0.5, 0.0, 0.4993], ["Ga", 0.6667, 0.3333, 0.4993], ["Ga", 0.8333, 0.6667, 0.4993], ["Ga", 0.8333, 0.1667, 0.4993], ["N", 0.1667, 0.6667, 0.4854], ["N", 0.3333, 1.0, 0.4854], ["N", 0.1667, 0.1667, 0.4854], ["N", 0.3333, 0.5, 0.4854], ["N", 0.5, 0.8333, 0.4854], ["N", 0.5, 0.3333, 0.4854], ["N", 0.6667, 0.6667, 0.4854], ["N", 0.8333, 1.0, 0.4854], ["N", 0.6667, 0.1667, 0.4854], ["N", 0.8333, 0.5, 0.4854], ["N", 0.0, 0.8333, 0.4854], ["N", 1.0, 0.3333, 0.4854], ["Ga", 0.1667, 0.6667, 0.4426], ["Ga", 0.3333, 1.0, 0.4426], ["Ga", 0.1667, 0.1667, 0.4426], ["Ga", 0.3333, 0.5, 0.4426], ["Ga", 0.5, 0.8333, 0.4426], ["Ga", 0.5, 0.3333, 0.4426], ["Ga", 0.6667, 0.6667, 0.4426], ["Ga", 0.8333, 1.0, 0.4426], ["Ga", 0.6667, 0.1667, 0.4426], ["Ga", 0.8333, 0.5, 0.4426], ["Ga", 0.0, 0.8333, 0.4426], ["Ga", 1.0, 0.3333, 0.4426], ["N", 0.0, 0.5, 0.4286], ["N", 0.1667, 0.8333, 0.4286], ["N", 0.0, 0.0, 0.4286], ["N", 0.1667, 0.3333, 0.4286], ["N", 0.3333, 0.6667, 0.4286], ["N", 0.3333, 0.1667, 0.4286], ["N", 0.5, 0.5, 0.4286], ["N", 0.6667, 0.8333, 0.4286], ["N", 0.5, 0.0, 0.4286], ["N", 0.6667, 0.3333, 0.4286], ["N", 0.8333, 0.6667, 0.4286], ["N", 0.8333, 0.1667, 0.4286], ["Ga", 0.0, 0.5, 0.3859], ["Ga", 0.1667, 0.8333, 0.3859], ["Ga", 0.0, 0.0, 0.3859], ["Ga", 0.1667, 0.3333, 0.3859], ["Ga", 0.3333, 0.6667, 0.3859], ["Ga", 0.3333, 0.1667, 0.3859], ["Ga", 0.5, 0.5, 0.3859], ["Ga", 0.6667, 0.8333, 0.3859], ["Ga", 0.5, 0.0, 0.3859], ["Ga", 0.6667, 0.3333, 0.3859], ["Ga", 0.8333, 0.6667, 0.3859], ["Ga", 0.8333, 0.1667, 0.3859], ["N", 0.1667, 0.6667, 0.3719], ["N", 0.3333, 1.0, 0.3719], ["N", 0.1667, 0.1667, 0.3719], ["N", 0.3333, 0.5, 0.3719], ["N", 0.5, 0.8333, 0.3719], ["N", 0.5, 0.3333, 0.3719], ["N", 0.6667, 0.6667, 0.3719], ["N", 0.8333, 1.0, 0.3719], ["N", 0.6667, 0.1667, 0.3719], ["N", 0.8333, 0.5, 0.3719], ["N", 0.0, 0.8333, 0.3719], ["N", 1.0, 0.3333, 0.3719], ["H", 0.3333, 1.0, 0.3496], ["H", 0.1667, 0.1667, 0.3496], ["H", 0.3333, 0.5, 0.3496], ["H", 0.5, 0.8333, 0.3496], ["H", 0.6667, 0.6667, 0.3496], ["H", 0.6667, 0.1667, 0.3496], ["H", 0.8333, 0.5, 0.3496], ["H", 0.0, 0.8333, 0.3496], ["H", 1.0, 0.3333, 0.3496], ["Ga", 0.0084, 0.4998, 0.0012], ["Ga", 0.1659, 0.83, 0.0023], ["Ga", 0.0016, 0.003, 0.9999], ["Ga", 0.1696, 0.3288, 0.9996], ["Ga", 0.3377, 0.6658, 0.9993], ["Ga", 0.3376, 0.1686, 0.9999], ["Ga", 0.5013, 0.5022, 0.9989], ["Ga", 0.6676, 0.835, 0.0014], ["Ga", 0.4993, 0.0013, 0.9986], ["Ga", 0.6752, 0.3385, 0.9978], ["Ga", 0.8359, 0.6677, 0.9998], ["Ga", 0.8335, 0.1668, 0.0033], ["N", 0.1712, 0.6652, 0.0151], ["N", 0.3333, 0.9991, 0.0144], ["N", 0.1701, 0.1659, 0.0147], ["N", 0.3355, 0.4987, 0.014], ["N", 0.5019, 0.836, 0.0137], ["N", 0.5082, 0.3391, 0.0129], ["N", 0.6692, 0.6683, 0.0136], ["N", 0.8334, 0.9991, 0.0149], ["N", 0.6649, 0.1678, 0.0139], ["N", 0.8402, 0.502, 0.0135], ["N", 0.0004, 0.8349, 0.0139], ["N", 0.0038, 0.331, 0.0151], ["Ga", 0.1675, 0.6661, 0.0571], ["Ga", 0.3337, 0.0003, 0.0567], ["Ga", 0.1673, 0.1669, 0.0567], ["Ga", 0.3336, 0.4998, 0.0564], ["Ga", 0.4997, 0.834, 0.0564], ["Ga", 0.5015, 0.3346, 0.0559], ["Ga", 0.6668, 0.6665, 0.0565], ["Ga", 0.8335, 0.9996, 0.0573], ["Ga", 0.6652, 0.1668, 0.0565], ["Ga", 0.8339, 0.4998, 0.0563], ["Ga", 0.9999, 0.8338, 0.0566], ["Ga", 0.0014, 0.3334, 0.0572], ["N", 0.0, 0.5, 0.0707], ["N", 0.1667, 0.8333, 0.0707], ["N", 0.0, 0.0, 0.0707], ["N", 0.1667, 0.3333, 0.0707], ["N", 0.3333, 0.6667, 0.0707], ["N", 0.3333, 0.1667, 0.0707], ["N", 0.5, 0.5, 0.0707], ["N", 0.6667, 0.8333, 0.0707], ["N", 0.5, 0.0, 0.0707], ["N", 0.6667, 0.3333, 0.0707], ["N", 0.8333, 0.6667, 0.0707], ["N", 0.8333, 0.1667, 0.0707], ["Ga", 0.0, 0.5, 0.1134], ["Ga", 0.1667, 0.8333, 0.1134], ["Ga", 0.0, 0.0, 0.1134], ["Ga", 0.1667, 0.3333, 0.1134], ["Ga", 0.3333, 0.6667, 0.1134], ["Ga", 0.3333, 0.1667, 0.1134], ["Ga", 0.5, 0.5, 0.1134], ["Ga", 0.6667, 0.8333, 0.1134], ["Ga", 0.5, 0.0, 0.1134], ["Ga", 0.6667, 0.3333, 0.1134], ["Ga", 0.8333, 0.6667, 0.1134], ["Ga", 0.8333, 0.1667, 0.1134], ["N", 0.1667, 0.6667, 0.1274], ["N", 0.3333, 1.0, 0.1274], ["N", 0.1667, 0.1667, 0.1274], ["N", 0.3333, 0.5, 0.1274], ["N", 0.5, 0.8333, 0.1274], ["N", 0.5, 0.3333, 0.1274], ["N", 0.6667, 0.6667, 0.1274], ["N", 0.8333, 1.0, 0.1274], ["N", 0.6667, 0.1667, 0.1274], ["N", 0.8333, 0.5, 0.1274], ["N", 0.0, 0.8333, 0.1274], ["N", 1.0, 0.3333, 0.1274], ["Ga", 0.1667, 0.6667, 0.1702], ["Ga", 0.3333, 1.0, 0.1702], ["Ga", 0.1667, 0.1667, 0.1702], ["Ga", 0.3333, 0.5, 0.1702], ["Ga", 0.5, 0.8333, 0.1702], ["Ga", 0.5, 0.3333, 0.1702], ["Ga", 0.6667, 0.6667, 0.1702], ["Ga", 0.8333, 1.0, 0.1702], ["Ga", 0.6667, 0.1667, 0.1702], ["Ga", 0.8333, 0.5, 0.1702], ["Ga", 0.0, 0.8333, 0.1702], ["Ga", 1.0, 0.3333, 0.1702], ["N", 0.0, 0.5, 0.1841], ["N", 0.1667, 0.8333, 0.1841], ["N", 0.0, 0.0, 0.1841], ["N", 0.1667, 0.3333, 0.1841], ["N", 0.3333, 0.6667, 0.1841], ["N", 0.3333, 0.1667, 0.1841], ["N", 0.5, 0.5, 0.1841], ["N", 0.6667, 0.8333, 0.1841], ["N", 0.5, 0.0, 0.1841], ["N", 0.6667, 0.3333, 0.1841], ["N", 0.8333, 0.6667, 0.1841], ["N", 0.8333, 0.1667, 0.1841], ["Ga", 0.0, 0.5, 0.2269], ["Ga", 0.1667, 0.8333, 0.2269], ["Ga", 0.0, 0.0, 0.2269], ["Ga", 0.1667, 0.3333, 0.2269], ["Ga", 0.3333, 0.6667, 0.2269], ["Ga", 0.3333, 0.1667, 0.2269], ["Ga", 0.5, 0.5, 0.2269], ["Ga", 0.6667, 0.8333, 0.2269], ["Ga", 0.5, 0.0, 0.2269], ["Ga", 0.6667, 0.3333, 0.2269], ["Ga", 0.8333, 0.6667, 0.2269], ["Ga", 0.8333, 0.1667, 0.2269], ["N", 0.1667, 0.6667, 0.2409], ["N", 0.3333, 1.0, 0.2409], ["N", 0.1667, 0.1667, 0.2409], ["N", 0.3333, 0.5, 0.2409], ["N", 0.5, 0.8333, 0.2409], ["N", 0.5, 0.3333, 0.2409], ["N", 0.6667, 0.6667, 0.2409], ["N", 0.8333, 1.0, 0.2409], ["N", 0.6667, 0.1667, 0.2409], ["N", 0.8333, 0.5, 0.2409], ["N", 0.0, 0.8333, 0.2409], ["N", 1.0, 0.3333, 0.2409], ["H", 0.3333, 1.0, 0.2631], ["H", 0.1667, 0.1667, 0.2631], ["H", 0.3333, 0.5, 0.2631], ["H", 0.5, 0.8333, 0.2631], ["H", 0.6667, 0.6667, 0.2631], ["H", 0.6667, 0.1667, 0.2631], ["H", 0.8333, 0.5, 0.2631], ["H", 0.0, 0.8333, 0.2631], ["H", 1.0, 0.3333, 0.2631], ["Al", 0.3897, 0.5254, 0.7878], ["Ta", 0.9478, 0.8484, 0.8352], ["Al", 0.4619, 0.0713, 0.7744], ["N", 0.8398, 0.8907, 0.8041], ["N", 0.834, 0.171, 0.6554], ["O", 0.2805, 0.9956, 0.7032], ["O", 0.5726, 0.6195, 0.7995], ["O", 0.3275, 0.2398, 0.8584], ["O", 0.1135, 0.9279, 0.9217], ["O", 0.1796, 0.4917, 0.9076], ["N", 0.9213, 0.6125, 0.911], ["N", 0.6184, 0.7943, 0.6552], ["N", 0.2107, 0.7968, 0.7491], ["Al", 0.3167, 0.8179, 0.9465], ["Al", 0.9881, 0.4985, 0.7208], ["Al", 0.7652, 0.9033, 0.8804], ["Al", 0.3163, 0.3961, 0.8432], ["O", 0.7918, 0.0264, 0.9091], ["O", 0.4679, 0.3394, 0.7035], ["O", 0.9458, 0.9866, 0.8657], ["Ta", 0.4943, 0.9516, 0.8435], ["O", 0.9798, 0.3776, 0.6896], ["Al", 0.1218, 0.1487, 0.8644], ["O", 0.3633, 0.654, 0.7664], ["Al", 0.1871, 0.485, 0.9454], ["O", 0.7185, 0.7728, 0.8516], ["O", 0.2137, 0.3509, 0.7232], ["O", 0.4381, 0.9491, 0.6518], ["Al", 0.6324, 0.5647, 0.769], ["O", 0.0966, 0.8425, 0.8662], ["N", 0.6073, 0.182, 0.9006], ["O", 0.6982, 0.7445, 0.9054], ["N", 0.6029, 0.4539, 0.9071], ["O", 0.9789, 0.3673, 0.7496], ["Al", 0.8648, 0.3248, 0.9456], ["Al", 0.0832, 0.7127, 0.7796], ["Ta", 0.6329, 0.649, 0.676], ["O", 0.1524, 0.3659, 0.6536], ["O", 0.4393, 0.6971, 0.9041], ["O", 0.746, 0.9599, 0.7497], ["O", 0.5352, 0.839, 0.813], ["Al", 0.3054, 0.9866, 0.6674], ["N", 0.3408, 0.6668, 0.9575], ["O", 0.9088, 0.3004, 0.9108], ["O", 0.7838, 0.7149, 0.7574], ["O", 0.4599, 0.4845, 0.7553], ["Al", 0.3902, 0.8066, 0.7888], ["O", 0.8452, 0.6648, 0.9595], ["O", 0.7696, 0.6995, 0.7038], ["O", 0.5316, 0.4766, 0.6508], ["O", 0.4765, 0.5891, 0.6996], ["Al", 0.0357, 0.3873, 0.8798], ["Ta", 0.8831, 0.9277, 0.7637], ["O", 0.3761, 0.0077, 0.8647], ["N", 0.9924, 0.0264, 0.9591], ["O", 0.6572, 0.3973, 0.8536], ["N", 0.3037, 0.0854, 0.7674], ["O", 0.8331, 0.6729, 0.651], ["O", 0.0186, 0.0594, 0.6525], ["O", 0.445, 0.8309, 0.7029], ["O", 0.8579, 0.2756, 0.8602], ["O", 0.4108, 0.9653, 0.8065], ["Ta", 0.656, 0.5643, 0.8735], ["O", 0.8574, 0.6557, 0.8525], ["O", 0.7938, 0.3846, 0.7191], ["N", 0.0509, 0.1282, 0.7684], ["O", 0.6742, 0.8581, 0.9589], ["O", 0.12, 0.0551, 0.827], ["O", 0.1791, 0.5865, 0.7076], ["Ta", 0.5068, 0.1695, 0.9388], ["Al", 0.2053, 0.9566, 0.7368], ["Ta", 0.2053, 0.1513, 0.7912], ["O", 0.3192, 0.3402, 0.803], ["O", 0.3548, 0.1205, 0.907], ["Al", 0.0528, 0.2586, 0.7402], ["O", 0.5212, 0.5496, 0.9589], ["Ta", 0.7912, 0.3631, 0.7665], ["O", 0.484, 0.5141, 0.8581], ["O", 0.022, 0.4647, 0.9611], ["N", 0.6567, 0.3065, 0.6574], ["N", 0.4687, 0.997, 0.9565], ["O", 0.9799, 0.6492, 0.7021], ["N", 0.6494, 0.1727, 0.766], ["O", 0.9529, 0.1365, 0.7119], ["O", 0.0219, 0.7955, 0.8033], ["O", 0.1458, 0.8446, 0.6518], ["O", 0.6598, 0.9852, 0.8646], ["Al", 0.2706, 0.6633, 0.8903], ["O", 0.0179, 0.8855, 0.739], ["Al", 0.8313, 0.02, 0.9459], ["Ta", 0.1671, 0.1182, 0.9376], ["O", 0.1358, 0.1776, 0.903], ["Al", 0.2349, 0.9361, 0.8922], ["Al", 0.3929, 0.4254, 0.72], ["O", 0.3034, 0.5334, 0.8215], ["Al", 0.7614, 0.1585, 0.8902], ["N", 0.0955, 0.5677, 0.864], ["Al", 0.9957, 0.6556, 0.8747], ["Al", 0.4973, 0.3117, 0.6687], ["Al", 0.0085, 0.7533, 0.9377], ["Al", 0.6434, 0.0361, 0.7414], ["O", 0.5893, 0.1649, 0.8397], ["O", 0.3097, 0.6553, 0.6529], ["O", 0.0267, 0.5583, 0.6501], ["O", 0.6546, 0.103, 0.706], ["Al", 0.1461, 0.517, 0.6701], ["O", 0.3554, 0.7637, 0.8558], ["O", 0.3561, 0.1567, 0.6515], ["Ta", 0.5469, 0.6947, 0.9345], ["N", 0.3474, 0.181, 0.9589], ["Ta", 0.999, 0.1933, 0.6735], ["Ta", 0.762, 0.2635, 0.6848], ["Ta", 0.3189, 0.7296, 0.7319], ["Al", 0.6573, 0.7823, 0.8167], ["Al", 0.7571, 0.5146, 0.9321], ["O", 0.1848, 0.3334, 0.9592], ["O", 0.8497, 0.391, 0.8059], ["Al", 0.9897, 0.6881, 0.6653], ["O", 0.1535, 0.7895, 0.9624], ["N", 0.7003, 0.3394, 0.9549], ["Al", 0.8963, 0.7017, 0.7293], ["O", 0.8263, 0.1629, 0.9625], ["O", 0.2664, 0.8054, 0.9092], ["O", 0.4735, 0.9185, 0.7564], ["O", 0.6735, 0.4354, 0.7715], ["O", 0.1363, 0.3166, 0.8575], ["Al", 0.4641, 0.8101, 0.6664], ["Ta", 0.4958, 0.2195, 0.8724], ["Al", 0.759, 0.322, 0.8379], ["O", 0.95, 0.5902, 0.7548], ["O", 0.2067, 0.6986, 0.8021], ["Al", 0.2156, 0.6199, 0.8338]]}, "definitions": "The barrier for holes is the channel's valence edge less the insulator's, and that for electrons is the insulator's conduction edge less the channel's. By our own rule, the glass's valence edge passes over one filled level for every 20 anions, which in oxides usually puts it 0.2 to 0.7 eV under the highest, and with nitrogen can put it further. Its conduction edge passes over up to as many empty levels that are spread over fewer than ten atoms.", "run_times": ["r²SCAN and HSE06 on the channel's crystal (4 atoms): 11 s on 16 vCPUs (Intel Xeon).", "melt, quench and vibrations of the glass with PET-MAD, 6 runs (116 atoms): 1,038 to 3,293 s each on 4 vCPUs (AMD EPYC, Intel Xeon).", "r²SCAN relaxation of the glass in the DFT code, 6 runs (116 atoms): 190 to 523 s each on 16 vCPUs (Intel Xeon).", "levels of the glass in the DFT code, once with HSE06 and twice with dielectric-dependent PBE0, 6 runs (116 atoms): 250 to 415 s each on 16 vCPUs (Intel Xeon).", "melt and quench of the insulator on the channel with PET-MAD, 10 runs (300 atoms): 1,375 to 2,218 s each on 16 vCPUs (AMD EPYC).", "r²SCAN relaxation of the stack in the DFT code, 10 runs (390 atoms): 388 to 850 s each on 16 vCPUs (Intel Xeon)."]}